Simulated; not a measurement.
{"formula": "LiCl", "space_group": "Fm-3m", "property": "sound speeds, the Debye temperature, and rough estimates of the thermal conductivity", "method": {"name": "Christoffel's equation for sound, starting from the crystal as relaxed in revPBE+D3", "program": "dft", "run_in": "revPBE+D3", "by_quantity": ["Debye temperature, longitudinal speed of sound, transverse speed of sound: revPBE+D3, from the elastic constants"], "in_general": "The elastic constants, from strained cells in the ground state's own method, give the speeds and the Debye temperature. Cahill's model gives the conductivity of a glass, and Slack's formula a rough one for the crystal, with no scattering calculated and the anharmonicity guessed from Poisson's ratio. In our test on 51 measured crystals, with r²SCAN's elastic constants, Slack's was typically off by a factor of 2.6, either way. The ground state's own program gives the stresses. Our own scripts fit the elastic constants to them, and apply the published formulas."}, "structure": {"cell": {"a": 5.007}, "sites": [["Li", "4a", 0, 0, 0], ["Cl", "4b", 0.5, 0.5, 0.5]], "relaxed_in": "revPBE+D3", "starting_structure": "a measured one from the Crystallography Open Database"}, "values": {"longitudinal_sound_speed_of_a_polycrystal_in_km/s": 5.83, "shear_sound_speed_of_a_polycrystal_in_km/s": 3.57, "Debye_mean_of_the_sound_speeds_in_km/s": 3.94, "highest_sound_speed_in_any_direction_in_km/s": 5.86, "lowest_sound_speed_in_any_direction_in_km/s": 3.52, "acoustic_impedance_of_a_polycrystal_in_MRayl": 13.1, "Debye_temperature_from_the_elastic_constants_in_K": 468, "least_lattice_thermal_conductivity_at_300_K_by_Cahill's_model_in_W/(m_K)": 1.0, "lattice_thermal_conductivity_at_300_K_by_Slack's_formula_in_W/(m_K)": 22.6}, "notes_on_the_results": {"notes": ["Sound, from the elastic constants by the DFT code's revPBE+D3: in a polycrystal 5.83 km/s lengthwise and 3.57 in shear, from a bulk modulus of 38.3 GPa, a shear modulus of 28.5 GPa and a density of 2.24 g/cm³. Its acoustic impedance is 13.1 MRayl.", "The three waves' speeds in km/s are 5.79, 3.60 and 3.60 along a. Over all directions they range from 3.52 to 5.86.", "Debye temperature: 468 K, from a mean speed of 3.94 km/s, which is over the single crystal's directions and weights the slowest waves most.", "Cahill's model gives 1.00 W/(m K) at 300 K for the conductivity that its lattice would have as a glass, which is roughly the least that it could have.", "Slack's formula gives 23 W/(m K) at 300 K, for 2 atoms in the primitive cell and a Grüneisen parameter of 1.29, which is only guessed from Poisson's ratio, 0.20. No scattering of phonons was calculated."]}, "run_times": {"this_calculation": ["revPBE+D3 relaxation in a fixed cell for the elastic constants, 2 runs (2 atoms, 8×8×8 k-mesh, 1 step): 1 to 3 s each on 4 vCPUs (Intel Xeon)."]}}